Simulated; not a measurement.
{"formula": "PdCrSe4", "space_group": "C2/m", "property": "one free layer's structure and bands, and the energy to peel it off the crystal", "method": {"name": "r²SCAN+rVV10", "program": "dft", "known_error": "Layers with moments or a Hubbard U are all but untested against measurement, and in our tests of r²SCAN+rVV10 on others its exfoliation energies lay within the wide scatter of measurements for three crystals and 35% under the one measurement for a fourth, and of gapless layers only graphene has been compared, whose work function it put 0.3 eV too low."}, "notes": ["Energies are for each Å² that the layer has in the crystal.", "The layer's values leave out spin–orbit coupling.", "The free layer keeps the order of spins that it has within the crystal, and no other was tried.", "r²SCAN can give a metal moments that the real one lacks, so the layer's may be false, and so may the bands that it has with them.", "The shortest contact between the crystal's layers is Se–Se.", "The layer was relaxed with about 14 Å of vacuum between its images, keeping its symmetry, and wasn't tested for distortions or unstable vibrations. Its cell is converged to about 0.3% by its stress, with any steps made between relaxations in fixed cells.", "The space group and the ground state are the bulk crystal's, as are the sizes of the errors in the later notes, though their warnings about the method hold for the layer too.", "The remaining notes are on the crystal's structure and ground state.", "Without a U, r²SCAN+rVV10 can turn an insulating sulfide or selenide with moments into a metal, as r²SCAN did GaV₄S₈ in our tests, though most such metals had no gap in HSE06 either.", "r²SCAN+rVV10 can give a metal moments that are too large, or that the real one lacks, and can choose the wrong order."], "caution": "Some of these results are doubtful; see the notes after them.", "values": {"exfoliation_energy_meV_per_Å2": 28.4, "exfoliation_energy_meV_per_atom": 109, "exfoliation_energy_without_relaxing_the_layer_meV_per_Å2": 37.9, "exfoliation_energy_from_a_better_stacking_meV_per_Å2": 29.1, "layer_band_gap_eV": 0.0, "layer_states_at_fermi_level_per_eV_per_atom": 0.36, "layer_work_function_eV": 5.88, "layer_magnetic_order": "antiferromagnetic", "layer_thickness_between_outermost_nuclei_Å": 2.98, "layer_strain_when_freed_percent": {"least": -4.5, "greatest": -4.3}, "layer_spacing_in_the_crystal_Å": 5.27, "shortest_contact_between_layers_Å": 3.29}, "structure": {"free_layer": {"layer_group_in_its_standard_setting": "p2/m11", "cell": {"a": 3.501, "b": 12.074, "gamma": 90.0}, "columns": ["element", "x", "y", "height_Å", "moment_within_its_sphere_μB"], "atoms": [["Pd", 0.0, 0.0, 0.0, 0.0], ["Pd", 0.0, 0.5, 0.0, 0.0], ["Cr", 0.5, 0.25, 0.0, 2.73], ["Cr", 0.5, 0.75, 0.0, -2.73], ["Se", 0.0, 0.3323, -1.49, -0.12], ["Se", 0.0, 0.8323, -1.49, 0.12], ["Se", 0.5, 0.0832, -1.472, -0.04], ["Se", 0.5, 0.5832, -1.472, 0.04], ["Se", 0.5, 0.4168, 1.472, -0.04], ["Se", 0.5, 0.9168, 1.472, 0.04], ["Se", 0.0, 0.1677, 1.49, -0.12], ["Se", 0.0, 0.6677, 1.49, 0.12]], "relaxed_in": "r²SCAN+rVV10"}, "bulk_crystal": {"cell": {"a": 12.227, "b": 3.658, "c": 6.319, "beta": 120.37}, "sites": [["Pd", "2a", 0, 0, 0], ["Cr", "2d", 0, 0.5, 0.5], ["Se", "4i", 0.1275, 0, 0.4612], ["Se", "4i", 0.371, 0, 0.042]], "relaxed_in": "r²SCAN+rVV10", "starting_structure": "a calculated one from the Alexandria database"}}, "ground_state": {"method": "r²SCAN+rVV10", "program": "dft", "energy_above_hull_meV_per_atom": 34, "magnetic_order": "antiferromagnetic"}, "notes_on_the_results": {"notes": ["By an estimate from runs of rigid layers, the crystal would gain 0.7 meV/Å² by sliding its layers to another stacking.", "The cell given is the layer's magnetic one, with 2 times the area of its chemical cell.", "The layer's energy falls unusually far as it relaxes. That may mean that its electrons have settled in another state than the crystal's, and then its values are false."]}, "run_times": {"this_property": ["r²SCAN+rVV10 single point, 11 runs (12 atoms, spin-polarised): from 25 s (75 k-points, cell with vacuum) to 2.1 min (975 k-points) on 16 vCPUs (AMD EPYC), summing to 17 min.", "r²SCAN+rVV10 relaxation in a fixed cell, 6 runs (12 atoms, 75 k-points, spin-polarised, cell with vacuum): from 24 s (4 steps) to 40 s (5 steps) on 16 vCPUs (AMD EPYC), summing to 3.5 min.", "r²SCAN+rVV10 single point with band energies (12 atoms, 80 k-points, bands at 107 k-points, spin-polarised, cell with vacuum): 76 s on 16 vCPUs (AMD EPYC).", "Together these used 5.8 vCPU-hours."]}}